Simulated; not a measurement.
{"formula": "ScSe2", "space_group": "C2/m", "property": "electric field gradients and quadrupole couplings", "method": {"name": "r²SCAN", "program": "dft", "known_error": "In our tests on 74 crystals, 83 quadrupole couplings of various elements lay typically 10% from the measured ones, and within 25% four times in five, though small ones can be far off."}, "notes": ["The gradients are for atoms at rest. Vzz is the tensor's principal value of largest size. A coupling is the size of eQVzz/h, for the isotope's tabulated quadrupole moment Q (Stone, IAEA, INDC(NDS)-0833, 2021). A site's number counts its element's sites in the structure's order.", "The remaining notes are on the crystal's structure and ground state.", "The gap in r²SCAN is typically 20 to 30% too narrow, by our tests."], "values": {"sites": {"Sc": {"Vzz_1e21_V_per_m2": -1.6, "asymmetry": 0.44, "Vzz_axis": "at 15° to its shortest bond (to Se)", "isotope": "45Sc", "quadrupole_coupling_size_MHz": 8.53, "highest_NQR_line_MHz": 1.79}, "Se1": {"Vzz_1e21_V_per_m2": 5.48, "asymmetry": 0.6}, "Se2": {"Vzz_1e21_V_per_m2": 48.4, "asymmetry": 0.03}}}, "structure": {"cell": {"a": 9.176, "b": 4.151, "c": 7.324, "beta": 95.02}, "sites": [["Sc", "4i", 0.1823, 0, 0.2171], ["Se", "4i", 0.1299, 0, 0.8503], ["Se", "4i", 0.3815, 0, 0.548]], "relaxed_in": "r²SCAN", "starting_structure": "a calculated one from the Alexandria database"}, "ground_state": {"method": "r²SCAN", "program": "dft", "energy_above_hull_meV_per_atom": 98, "magnetic_order": "none"}, "notes_on_the_results": {"notes": ["The remaining notes are on the crystal's structure and ground state.", "Another structure of this formula, one from Alexandria in space group C2/m too but with its atoms arranged differently, lies 40 meV per atom below the crystal."]}, "run_times": {"this_property": ["r²SCAN single point with electric field gradients (6 atoms, 288 k-points): 11 s on 4 vCPUs (AMD EPYC)."]}}